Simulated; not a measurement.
{"property": "adsorption energy", "adsorbate": "HBr", "adsorbate_name": "hydrogen bromide", "adsorbate_formula": "HBr", "surface": "Cu(100), with half a layer of Cl in fourfold hollows (c(2×2))", "series": ["Adsorption of the hydrogen halides on Cu(100), with half a layer of Cl in fourfold hollows (c(2×2)), changing the halogen"], "definition": "The energy of the slab with one adsorbate, less those of the relaxed clean slab and the free adsorbate, so that a negative one means binding. It has no zero-point, thermal or spin–orbit term.", "method": "Plane-wave PAW DFT, with a dipole correction and Gaussian smearing of 0.2 eV, extrapolated to none. r²SCAN+rVV10 relaxed the slabs at a cutoff of 570 eV with a shifted 2×2 mesh, and their energies are single points with a shifted 4×4 mesh. rev-vdW-DF2 and vdW-DF2 each relaxed the lowest structure and its references again, with no search of its own (so a looser form may be lower in it) and with the slab scaled to its own lattice, at 510 eV (570 for vdW-DF2). The free adsorbate is in a box, at Γ with 0.01 eV of smearing. The DFT code's cutoffs are the middle of a smooth edge, and its single points have its search for lower electronic states. The slab's runs have no spin.", "slab": "The slab was cut from the bulk crystal, with 4 atomic layers. The lowest 2 are held at the bulk's places. Its cell has 64 Cu and 8 Cl, and one adsorbate on one side, which is 0.99 per nm².", "search": "The learned potential PET-MAD with D3 and another learned potential proposed poses from 208 starts and 24 further moves. DFT took a few steps in 10 trials, and went on to relax 4. The search was for the whole molecule, and didn't look for its reactions, whose products may lie much lower. Starts were put in contact, so a barrier may lie between the gas and a structure here.", "known_errors": "This sort of face wasn't checked against measurements. On others r²SCAN+rVV10 mostly bound small adsorbates too strongly, with mean errors of 23% for atoms, radicals and CO on bare metals, 31% for other molecules there and 41% on bare conducting compounds. Against the RPA on its own structures, on Cu, Ru, Mo and TiN, r²SCAN+rVV10 bound molecules more strongly by 0.42 eV on average (44%, in 38 cases), and atoms and radicals by 0.45 eV (12%, in 17). rev-vdW-DF2 did so by 21% and 13%. In 70 random cases, two searches that were at least as thorough as this one differed by over 0.05 eV in five (by up to 1.2 eV, or about 50%), and in a sixth only one of them found a minimum with the molecule whole. So a lower structure is missed in a few per cent or more. In 25 cases, 1.3 to 2 times the area moved the energy by 0.02 eV on average (1%), and 0.19 at most. On ten metallic faces two more held layers moved CO's and O's energies by 0.06 eV on average (2%), and by 0.13 at most.", "adsorption_energy_eV": {"r²SCAN+rVV10": -0.18, "rev-vdW-DF2": -0.16, "vdW-DF2": -0.18}, "agreement": "The 3 functionals agree on the sign. They span 0.02 eV, or 11% of r²SCAN+rVV10's value.", "in_r²SCAN+rVV10": {"geometry": {"about": "A bond here is a distance within 0.4 Å of the sum of two covalent radii, or 0.3 Å with H.", "binding": "No atom of it is within bonding distance of the surface. It donates 1 hydrogen bond.", "hydrogen_bonds_ang": [{"adsorbate Br–H···Cl": 2.53}], "height_of_its_lowest_Br_over_the_outermost_Cl_ang": 2.99, "its_most_changed_bonds_free_and_adsorbed_ang": {"Br–H": [[1.418, 1.424]]}, "largest_move_in_the_slab_but_for_H_ang": {"Cl": 0.03}, "shortest_distance_to_its_periodic_images_ang": 9.15}, "parts_of_the_energy_eV": {"straining_the_slab": 0.0, "straining_the_adsorbate": 0.0, "joining_the_two_in_those_shapes": -0.18}, "rVV10's_term_within_the_whole_eV": -0.11, "bader_charges_e": {"net_on_the_adsorbate's_atoms": 0.0, "at_its_closest_bonds_before_and_after": {"adsorbate H": [0.13, 0.14], "surface Cl (which had bonds to 4 Cu)": [-0.54, -0.56]}}, "dipole_of_the_free_adsorbate_debye": 0.83, "work_function_clean_and_covered_eV": [5.36, 5.61], "vibrations": {"about": "Harmonic and unscaled. The slab is fixed. Modes against the surface are rough, and those under 100 cm⁻¹ aren't listed.", "free_per_cm": [2640], "adsorbed_per_cm": [2560, 145, 135], "change_of_zero_point_energy_on_adsorption_eV": 0.02}, "other_relaxed_structures": [{"binding": "No atom of it is within bonding distance of the surface, and it has no ordinary hydrogen bond.", "energy_from_the_same_zero_eV": -0.16}], "structure": {"about": "In Å, from the slab's nearest atom, with z along the outward normal.", "cell_ang": [[10.07, 0.0, 0.0], [0.0, 10.07, 0.0], [0.0, 0.0, 24.0]], "adsorbate": ["Br 0.00 2.61 2.97", "H 0.01 1.63 1.93"], "nearest_atoms_of_the_slab": ["Cl 0.00 0.00 0.00", "Cl 2.52 2.52 -0.03", "Cl -2.52 2.52 -0.03", "Cu 1.26 1.26 -1.68", "Cu -1.26 1.26 -1.68", "Cl 0.00 5.05 -0.04", "Cu 1.26 3.78 -1.67", "Cu -1.26 3.78 -1.67", "Cu 1.26 -1.26 -1.68", "Cu -1.26 -1.26 -1.68"]}}, "as_the_other_functionals_relaxed_it": {"rev-vdW-DF2": {"lattice_longer_by_percent": 1.3, "distance_from_its_Br_to_Cl_ang": 3.93}, "vdW-DF2": {"lattice_longer_by_percent": 5.4, "binding": "No atom of it is within bonding distance of the surface, and it has no ordinary hydrogen bond.", "distance_from_its_H_to_Cl_ang": 2.64}}, "orbital_levels_from_the_vacuum_eV": {"about": "An empty level within 1.2 eV of the vacuum is left out.", "r²SCAN+rVV10": {"free_adsorbate": {"highest_filled": -7.74}}}, "runs_below": "They are those on the slab with its adsorbate, and any that ran out of memory. The references' had like inputs, and are left out with their warnings. The first steps were stopped after six on purpose, which the DFT code can call a failure.", "run_times": ["relaxations with a learned potential, and not DFT (74 atoms): 12 s on one shared H100.", "search for poses with the learned potential PET-MAD-S 1.6.0 and D3 (74 atoms): 398 s on 16 vCPUs (AMD EPYC).", "r²SCAN+rVV10 first steps from several poses in the DFT code, 3 runs (74 atoms): 362 to 1,703 s each on 8 vCPUs (AMD EPYC, Intel Xeon).", "r²SCAN+rVV10 relaxation, 3 runs (74 atoms): 85 to 174 s each on 8 vCPUs (AMD EPYC, Intel Xeon).", "r²SCAN+rVV10 forces at displaced structures, for vibrations, in the DFT code (74 atoms): 602 s on 8 vCPUs (AMD EPYC).", "r²SCAN+rVV10 single point, 2 runs (74 atoms): 244 to 720 s each on 16 vCPUs (AMD EPYC, Intel Xeon).", "rev-vdW-DF2 relaxation (74 atoms): 189 s on 8 vCPUs (Intel Xeon).", "rev-vdW-DF2 single point (74 atoms): 118 s on 16 vCPUs (Intel Xeon).", "vdW-DF2 relaxation (74 atoms): 1,122 s on 8 vCPUs (Intel Xeon).", "vdW-DF2 single point (74 atoms): 153 s on 16 vCPUs (Intel Xeon)."]}